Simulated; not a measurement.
{"formula": "PrCuSi", "space_group": "P6_3/mmc", "property": "vacancy", "of": {"defect": "Pr vacancy", "charge": 0}, "method": {"name": "r²SCAN supercell, relaxed in a fixed cell", "program": "our DFT code", "known_error": "In 25 pure metals the vacancy's energy was 0.3 eV from the measured one on average and up to 1.1 eV off; no alloy or metallic compound was checked, and of magnetic compounds only two oxides, whose O vacancies were 0.3 and 0.9 eV too high."}, "notes": ["It is in a supercell of 48 atoms that repeats every 11.0 Å.", "The 4f electrons of Pr are held in the core, so their moments are left out, and their number can't change beside a vacancy.", "In the compound the chemical potential of Pr is at most its element's, and wherever it is lower, the vacancy costs less by as much.", "The remaining notes are on the crystal's structure and ground state.", "Pr is calculated as trivalent, with its 4f electrons held in the core, so their moment and levels are left out. Its PAW file is pslibrary's, regenerated with an added f projector that was set by agreement with VASP."], "caution": "The crystal's structure or ground state is in some doubt; see the notes after the results.", "values": {"formation_energy_with_its_atom_put_in_its_element_eV": 4.34, "the_same_with_no_atom_moved_eV": 4.53, "element_as": "double hcp Pr (space group P6_3/mmc)", "change_of_net_moment_without_4f_moments_muB": 0.0}, "structure": {"cell": {"a": 4.171, "c": 8.263}, "sites": [["Pr", "2a", 0, 0, 0], ["Cu", "2c", "1/3", "2/3", 0.25], ["Si", "2d", "1/3", "2/3", 0.75]], "relaxed_in": "r²SCAN", "starting_structure": "a measured one from the Crystallography Open Database"}, "ground_state": {"method": "r²SCAN", "program": "our DFT code", "energy_above_hull_meV_per_atom": 0, "magnetic_order_without_4f_moments": "none"}, "notes_on_the_results": {"notes": ["Relaxing moves the nearest atoms: 6 Cu by 0.02 Å inwards; 6 Si by 0.07 Å outwards.", "A learned potential (PET-OMat) gave DFT its first guess. It also pushed the atoms around this vacancy to look for other minima, and the lowest that it reached in that way led DFT to a higher form. Also relaxed: the same site from a pushed guess, 0.53 eV higher (its largest move is Cu's 1.72 Å and its shortest new contact is Cu–Si at 2.77 Å). That comparison is only on the relaxation's coarser k-points.", "The remaining notes are on the crystal's structure and ground state.", "Learned potentials relaxed some other structures of this formula and put them higher, and DFT didn't calculate them, so one may still be lower."]}, "run_times": {"this_property": ["The learned potential PET-OMat, relaxations of a supercell with a vacancy (47 atoms, 1 defect position): 22 s on 16 vCPUs (Intel Xeon).", "Our DFT code, r²SCAN relaxation in a fixed cell, 3 runs (16 k-points): from 24 s (48 atoms, 3 steps) to 1.8 min (47 atoms, 5 steps) on 16 vCPUs (Intel Xeon), summing to 2.6 min.", "Our DFT code, r²SCAN single point, 6 runs (47 atoms): from 20 s (16 k-points) to 1.9 min (144 k-points) on 16 vCPUs (Intel Xeon), summing to 6.9 min.", "Our DFT code, r²SCAN single point, 2 runs (6 atoms): 12 s (128 k-points) and 29 s (1,152 k-points) on 4 vCPUs (Intel Xeon).", "Together these used 2.7 vCPU-hours.", "Its runs, timed or not, include those on the perfect crystal, but not any shared ones behind its element's energy."]}}